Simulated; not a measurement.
{"formula": "Cs2Ga6Ge3Te14", "space_group": "P-3m1", "property": "orbital make-up of the electronic states", "method": {"name": "r²SCAN+rVV10, with Löwdin's projections of the states", "program": "our DFT code", "known_error": "In our tests on 61 crystals, our DFT code and VASP agreed within 0.05 eV on a centre and 1 point on a share nine times in ten, but another choice of orbitals often changes a share by 10 to 60% of itself, and typically moves a centre by 0.1 eV, or by 0.3 for an early metal's d and 0.7 for a metal's p."}, "notes": ["Our DFT code projects the states on free atoms' orbitals, made orthogonal by Löwdin's method, and our own script averages over energy, so counts and shares are approximate.", "A shell's centre is the mean energy of the middle 80% of its filled states, over all its element's atoms, and its marks are the means around their 10% and 90% points. Its count includes its share of the bonds, so a formally empty shell has one too.", "Energies are from the valence-band top, and states are counted down to −17 eV. A shell may have gaps between its marks, so its centre is a mean and needn't be a level. Weight in a distant band can pull a mark far out, and the centre too.", "The shares of the highest filled and the lowest empty state are means over any states that are degenerate with them. Those within 0.3 eV can differ, since a flatter band nearby can outweigh that state.", "The rest of the states lies in shells that aren't named, such as most elements' outer s, or in no orbital, as between the atoms. Most metals' empty p shells aren't projected on, so their neighbours' counts and shares take in part of that weight.", "The empty d shell of Cs isn't projected on, so the other atoms' shares take in part of that weight.", "These states are calculated without spin–orbit coupling, which would split Cs 5p and Te 5p.", "The remaining notes are on the crystal's structure and ground state.", "Without spin–orbit coupling, a narrow gap in r²SCAN+rVV10 of a compound of Sb, Te, Hg or Tl can be too wide as well as too narrow."], "structure": {"cell": {"a": 8.272, "c": 14.318}, "sites": [["Cs", "2d", "1/3", "2/3", 0.3641], ["Ga", "6i", 0.162, 0.838, 0.8055], ["Ge", "1a", 0, 0, 0], ["Ge", "2c", 0, 0, 0.4151], ["Te", "2d", "1/3", "2/3", 0.8788], ["Te", "6i", 0.1726, 0.8274, 0.1206], ["Te", "6i", 0.1756, 0.8244, 0.6241]], "relaxed_in": "r²SCAN+rVV10", "starting_structure": "a measured one from the Crystallography Open Database"}, "values": {"filled_shells": {"Cs 5p": {"electrons_per_atom": 6.0, "centre_eV": -8.58, "lower_mark_eV": -8.7, "upper_mark_eV": -8.5}, "Ga 4s": {"electrons_per_atom": 1.1, "centre_eV": -7.01, "lower_mark_eV": -11.9, "upper_mark_eV": -4.4}, "Ga 4p": {"electrons_per_atom": 1.9, "centre_eV": null, "lower_mark_eV": null, "upper_mark_eV": -1.6}, "Ge 4s": {"electrons_per_atom": 1.6, "centre_eV": -8.27, "lower_mark_eV": -12.5, "upper_mark_eV": -2.6}, "Ge 4p": {"electrons_per_atom": 2.4, "centre_eV": null, "lower_mark_eV": null, "upper_mark_eV": -1.5}, "Te 5s": {"electrons_per_atom": 1.7, "centre_eV": -10.79, "lower_mark_eV": -12.2, "upper_mark_eV": -5.8}, "Te 5p": {"electrons_per_atom": 4.3, "centre_eV": -2.29, "lower_mark_eV": -5.4, "upper_mark_eV": -0.7}}, "shares_within_0.3_eV_of_the_valence_band_top_percent": {"Te 5p": 76, "Ge 4s": 16, "Ga 4p": 3, "Ga 4s": 1, "Ge 4p": 1, "Te 5s": 1, "the rest": 3}, "shares_within_0.3_eV_of_the_conduction_band_bottom_percent": {"Te 5p": 50, "Ge 4s": 20, "Ge 4p": 14, "Ga 4s": 5, "Te 5s": 4, "Ga 4p": 1, "the rest": 5}, "shares_of_the_highest_filled_state_percent": {"Te 5p": 73, "Ge 4s": 19, "Ga 4p": 4, "Ge 4p": 1, "Te 5s": 1, "the rest": 3}, "shares_of_the_lowest_empty_state_percent": {"Te 5p": 41, "Ge 4s": 19, "Ge 4p": 17, "Ga 4s": 11, "Te 5s": 4, "Ga 4p": 2, "the rest": 6}}, "ground_state": {"method": "r²SCAN+rVV10", "program": "our DFT code", "energy_above_hull_meV_per_atom": 0, "magnetic_order": "none"}, "notes_on_the_results": {"notes": ["Part of Ga 4p lies far down, among the s bands, which pull its lower mark down to −11.3 eV, and can pull its centre too, which comes out at −4.78 eV, so neither is given as a value.", "Part of Ge 4p lies far down, among the s bands, which pull its lower mark down to −11.0 eV, and can pull its centre too, which comes out at −4.17 eV, so neither is given as a value.", "The highest energy at which Cs 5p holds most of the states is −8.36 eV, and the next band begins 0.80 eV above that."]}, "run_times": {"this_property": ["Our DFT code, r²SCAN+rVV10 single point with density of states (25 atoms, 48 k-points, 256-point k-mesh for the density of states): 81 s on 16 vCPUs (AMD EPYC)."]}}